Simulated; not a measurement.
{"formula": "Sc3Nb", "space_group": "I4/mmm", "property": "orbital make-up of the electronic states", "method": {"name": "r²SCAN, with Löwdin's projections of the states", "program": "our DFT code", "known_error": "In our tests on 61 crystals, our DFT code and VASP agreed within 0.05 eV on a centre and 1 point on a share nine times in ten, but another choice of orbitals often changes a share by 10 to 60% of itself, and typically moves a centre by 0.1 eV, or by 0.3 for an early metal's d and 0.7 for a metal's p."}, "notes": ["Our DFT code projects the states on free atoms' orbitals, made orthogonal by Löwdin's method, and our own script averages over energy, so counts and shares are approximate.", "A shell's centre is the mean energy of the middle 80% of its filled states, over all its element's atoms, and its marks are the means around their 10% and 90% points. Its count includes its share of the bonds, so a formally empty shell has one too.", "Energies are from the Fermi level, and states are counted down to −17 eV. A shell may have gaps between its marks, so its centre is a mean and needn't be a level. Weight in a distant band can pull a mark far out, and the centre too.", "Densities of states are of both spins, and are converged to about 5%, except beside narrow peaks and in dips. Those at the Fermi level are averaged over about 0.1 eV, so beside a steep edge they take in its tail.", "The rest of the states lies in shells that aren't named, such as most elements' outer s, or in no orbital, as between the atoms. Most metals' empty p shells aren't projected on, so their neighbours' counts and shares take in part of that weight.", "The d shell of Sc is wide enough to take in part of the neighbours' states, so its weight in the filled states and at the Fermi level can be too high."], "values": {"filled_shells": {"Sc 3d": {"electrons_per_atom": 1.8, "centre_eV": -1.19, "lower_mark_eV": -2.3, "upper_mark_eV": -0.4}, "Nb 4d": {"electrons_per_atom": 4.7, "centre_eV": -1.09, "lower_mark_eV": -2.2, "upper_mark_eV": -0.4}}, "states_at_the_fermi_level_per_eV_per_atom": 0.79, "mean_states_per_eV_per_atom_in_ranges_from_the_fermi_level": {"−1.5 to 0 eV": 1.28, "−0.3 to 0 eV": 0.63, "0 to 0.3 eV": 1.31, "0 to 1.5 eV": 1.43}, "shares_at_the_fermi_level_percent": {"Sc 3d": 53, "Nb 4d": 23, "the rest": 23}, "states_at_the_fermi_level_per_eV_per_atom_of_its_element": {"Sc 3d": 0.56, "Nb 4d": 0.74}}, "structure": {"cell": {"a": 4.46, "c": 8.924}, "sites": [["Sc", "2a", 0, 0, 0], ["Sc", "4d", 0, 0.5, 0.25], ["Nb", "2b", 0, 0, 0.5]], "relaxed_in": "r²SCAN", "starting_structure": "a calculated one from the Alexandria database"}, "ground_state": {"method": "r²SCAN", "program": "our DFT code", "energy_above_hull_meV_per_atom": 143, "magnetic_order": "none"}, "notes_on_the_results": {"notes": ["Within 1.5 eV of the Fermi level the density of states, per eV and atom and averaged over about 0.1 eV, is highest (2.05) at +0.90 eV. It stays above half of that from +0.03 to +1.18 eV. Within 1.5 eV of the Fermi level it is lowest (0.60) at −0.10 eV."]}, "run_times": {"this_property": ["Our DFT code, r²SCAN single point with density of states (4 atoms, 9×9×9 k-mesh, 17×17×17 k-mesh for the density of states): 37 s on 4 vCPUs (Intel Xeon)."]}}